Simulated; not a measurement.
{"formula": "CeGaSbO6", "space_group": "P-31c", "property": "refractive index and optical absorption", "method": {"name": "r²SCAN by independent particles, moved to HSE06's gap, without excitons, local fields, phonons or spin–orbit coupling", "program": "dft", "known_error": "In our tests on 54 crystals with direct gaps over 1.2 eV, it missed the refractive index measured below the gap by 3% on average, while Abbe numbers were about a quarter too high, and absorption near the edge was often only half the measured."}, "notes": ["If p, d or f levels of Sb form a band edge, spin–orbit coupling mixes them, which can brighten a weak or forbidden transition, though not one that parity forbids. r²SCAN misplaces the f levels of Ce, so the transitions from or to them are unreliable.", "The onsets share the error of HSE06's gap. In our three tests on gaps that end in an empty f level, HSE06 without spin–orbit coupling lay 0 to 1.1 eV above the measured optical gap.", "Coordinates of k are in the reciprocal axes of the conventional cell.", "The remaining notes are on the crystal's structure and ground state.", "The gap in r²SCAN is typically 20 to 30% too narrow, by our tests."], "caution": "Some of these results are doubtful; see the notes after them.", "values": {"refractive_index_at_long_wavelengths": 2.06, "electronic_permittivity": 4.24, "refractive_index_at_589_nm": 2.13, "refractive_index_at_589_nm_by_polarisation": {"across c": 2.12, "along c": 2.15}, "birefringence_at_long_wavelengths": 0.02, "birefringence_at_589_nm": 0.031, "abbe_number": 18, "onset_of_direct_absorption_at_1_per_μm_eV": 3.46, "onset_above_band_gap_eV": 0.08, "onset_of_direct_absorption_at_10_per_μm_eV": 3.83, "direct_absorption_at_589_nm_per_μm": 0, "efficiency_of_an_ideal_solar_cell_0.5_μm_thick_by_direct_absorption_percent": 1.4}, "structure": {"cell": {"a": 5.147, "c": 9.815}, "sites": [["Ce", "2b", 0, 0, 0], ["Ga", "2c", "1/3", "2/3", 0.25], ["Sb", "2d", "2/3", "1/3", 0.25], ["O", "12i", 0.0001, 0.3573, 0.6388]], "relaxed_in": "r²SCAN", "starting_structure": "a calculated one from the Alexandria database"}, "ground_state": {"method": "r²SCAN", "program": "dft", "energy_above_hull_meV_per_atom": 46, "magnetic_order": "none"}, "notes_on_the_results": {"notes": ["Every transition is moved up by 1.56 eV, which makes the least direct gap 3.44 eV, as in HSE06. The band gap in HSE06 is 3.38 eV, and without phonons nothing is absorbed between the two.", "The transition across r²SCAN's least direct gap, at a point near k = (0.25, 0.04, 0.07), is weak: its Kane energy 2|p|²/m is 0.01 eV, as a mean over polarisations (0.02 across c and 0.00 along c). That is summed over the 2 transitions within about 0.03 eV of the lowest. No transition at that point up to 3.0 eV higher has a mean Kane energy of 1 eV.", "The polarisations' onsets lie close together: their spread, from where one reaches 1 per μm to where all do, is 0.05 eV.", "Up to 10 eV, the mean ε₂, smoothed by 0.1 eV, has peaks of 3.7 at 5.1 eV, 3.6 at 5.7 eV, 2.2 at 7.9 eV and 3.8 at 9.4 eV.", "Spin–orbit coupling, which is left out, narrows the least direct gap by 0.12 eV, and may move the onsets by as much."]}, "run_times": {"this_property": ["HSE06 single point with band energies (18 atoms, 48 k-points, bands at 4 k-points): 2.2 min on 16 vCPUs (Intel Xeon).", "r²SCAN single point with independent-particle optics (18 atoms, 75 k-points, 151 bands, k·p interpolation between the k-points): 48 s on 4 vCPUs (Intel Xeon).", "r²SCAN single point with independent-particle optics (18 atoms, 75 k-points, 1 k-point for the optics, 50 empty bands): 21 s on 4 vCPUs (Intel Xeon).", "Together these used 39 vCPU-minutes."]}}